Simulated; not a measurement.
{"formula": "LaY2N3", "space_group": "C2/m", "property": "effective masses", "method": {"name": "r²SCAN without spin–orbit coupling or phonons, as the bare bands' conductivity masses, averaged over each edge's carriers at 300 K", "program": "The DFT code and BoltzTraP2 26.3.1"}, "notes": ["A carrier's mass is the harmonic mean over directions.", "The distance to the next band is the least at one k-point, among the states within 0.1 eV of the edge.", "Coordinates of k are in the reciprocal axes of the conventional cell."], "caution": "Some of these results are doubtful; see the notes after them.", "values": {"electron_mass_mₑ": 0.25, "electron_masses_by_direction_mₑ": {"along [101]": 0.22, "along b": 0.23, "along [10−1]": 0.31}, "electron_density_of_states_mass_mₑ": 0.53, "effective_density_of_conduction_states_at_300_K_per_cm3": 9.7e+18, "conduction_bottom_at": "zone-boundary point k = (0, 1, 0)", "distance_to_the_next_conduction_band_eV": 1.23, "hole_mass_mₑ": 0.61, "hole_masses_by_direction_mₑ": {"along [10−1]": 0.48, "along [101]": 0.68, "along b": 0.73}, "hole_density_of_states_mass_mₑ": 1.6, "effective_density_of_valence_states_at_300_K_per_cm3": 5.1e+19, "valence_top_at": "Γ", "distance_to_the_next_valence_band_eV": 0.0}, "structure": {"cell": {"a": 6.165, "b": 10.684, "c": 6.171, "beta": 109.42}, "sites": [["La", "4g", 0, 0.3328, 0], ["Y", "2a", 0, 0, 0], ["Y", "2d", 0, 0.5, 0.5], ["Y", "4h", 0, 0.1636, 0.5], ["N", "4i", 0.2358, 0, 0.7407], ["N", "8j", 0.2478, 0.161, 0.2603]], "relaxed_in": "r²SCAN", "starting_structure": "a calculated one from the Alexandria database"}, "ground_state": {"method": "r²SCAN", "program": "dft", "energy_above_hull_meV_per_atom": 50, "magnetic_order": "none"}, "notes_on_the_results": {"notes": ["The gap of these bands, 0.61 eV, is well under HSE06's with spin–orbit coupling, 1.05, so a light band's mass is probably too light.", "The remaining notes are on the crystal's structure and ground state.", "At its size, the gap in r²SCAN is typically 20 to 40% too narrow, by our tests, and can be under half the real one."], "on_the_method": {"known_error": "These bands' gap is far from HSE06's, which our tests don't cover, and a light band's mass can then be off by a factor of two or more."}}, "run_times": {"this_property": ["r²SCAN single point with band energies, 5 runs (12 atoms, 5×5×5 k-mesh): from 9 s (bands at 264 k-points) to 20 s (bands at 320 k-points) on 16 vCPUs (AMD EPYC), summing to 72 s.", "BoltzTraP2, band interpolation and Boltzmann transport (12 atoms, 6 bands, 619 irreducible k-points): 7 s on 4 vCPUs (AMD EPYC).", "Together these used 20 vCPU-minutes."]}}